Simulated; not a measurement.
{"formula": "YScSe3", "space_group": "C2/m", "property": "point defect", "of": {"defect": "Se vacancy", "site": ["Se", "4i", 0.25, 0, 0.743]}, "method": {"name": "HSE06 supercell at one k-point, with the atoms held where r²SCAN+rVV10 left them after a search in PBEsol, and corrected for its size", "program": "VASP 6.6.1, with our DFT code for the band gap and the permittivities, and pydefect 0.10.1 for the correction", "known_error": "Seven anion vacancies' levels were 0.5 eV from measured ones on average."}, "notes": ["A shallow level's depth isn't the hybrid's own, since the model takes its mass and permittivity from the study in r²SCAN."], "caution": "Some of these results are doubtful; see the notes after them.", "values": {"host_band_gap_eV": 1.44, "stable_charges": [2, 1, 0], "further_charges_may_be_stable": true, "transition_levels": [{"charges": "+2/+1", "above_valence_band_eV": 1.39, "below_conduction_band_eV": 0.05, "kind": "shallow donor"}, {"charges": "+1/0", "above_valence_band_eV": 1.43, "below_conduction_band_eV": 0.01, "kind": "shallow donor"}]}, "structure": {"cell": {"a": 6.822, "b": 12.063, "c": 6.68, "beta": 109.79}, "sites": [["Y", "4g", 0, 0.3318, 0], ["Sc", "2a", 0, 0, 0], ["Sc", "2d", 0, 0.5, 0.5], ["Se", "4i", 0.25, 0, 0.743], ["Se", "8j", 0.244, 0.156, 0.2535]], "relaxed_in": "r²SCAN+rVV10", "starting_structure": "a calculated one from the Alexandria database"}, "ground_state": {"method": "r²SCAN+rVV10", "program": "our DFT code", "energy_above_hull_meV_per_atom": 25, "magnetic_order": "none"}, "notes_on_the_results": {"notes": ["Charges from +2 to 0 were calculated, in a supercell of 50 atoms whose images lie 11.0 Å apart. There, at one mean-value k-point, away from Γ, VASP relaxed six defect structures with PBEsol, and then, with r²SCAN+rVV10, the best at each charge that the defect held. A relaxation stops, often at its first step in the second functional, once it is predicted to gain under 4 meV more in the first or 8 meV in the second, and that gain is counted. One that runs out of steps may have up to 50 meV left. The size correction (after Kumagai and Oba) uses a static permittivity of 18 to 26 by axis. Of two sites it is on the one that is lowest at a charge of +2, by 0.18 eV in PBEsol. Its other charges were started only there, and on another site its levels may differ.", "VASP then ran HSE06 on two of the defect's structures and on the perfect cell, with the atoms held. Those are the states that were stable in r²SCAN or might become so, and the hybrid hasn't tested any other charge. The valence-band top is the perfect cell's highest level, moved by r²SCAN's step from its k-point to the true top, and the gap of 1.4 eV is HSE06's by our DFT code.", "As the Fermi level rises through the gap, the defect's charge goes from +2 to +1, then 0. (+2/+1) is shallow: no deeper state of its electron was found, and a hydrogen-like model with a calculated band mass of 0.42 free-electron masses binds it by roughly 0.051 eV. (+1/0) is shallow: no deeper state of its electron was found, and a hydrogen-like model with a calculated band mass of 0.42 free-electron masses binds it by roughly 0.013 eV. No negative state was found to be stable in the gap.", "Counting from the valence-band top, the study from r²SCAN+rVV10's energies, in the same gap, has (+2/+1) shallow, about 0.051 eV from the conduction-band bottom by a hydrogen-like model; (+1/0) shallow, about 0.013 eV from the conduction-band bottom by a hydrogen-like model.", "At a charge of +2, its 2 nearest Sc (at first 2.72 to 2.80 Å away) move about 0.25 Å outwards, and its 2 nearest Y (at first 2.83 Å away) move about 0.25 Å outwards.", "In HSE06 some of the charge is in a band at a charge of +1, so that state is left out.", "No run was made at a negative charge, since the search stops where PBEsol shows no level of the defect's own for more electrons, so such a state isn't ruled out.", "These further numbers aren't settled. A state at a charge of +1 isn't counted, since some of the charge is in a band. If it is counted, then by HSE06's own states, at +2 and +1, (+2/+1) lies 0.05 eV inside the conduction band. The energy of so spread an electron depends on the cell. At its one k-point, the perfect crystal's lowest empty level lies 0.41 eV above the conduction-band bottom, and the electron gains up to 0.10 eV by exchange with itself.", "The remaining notes are on the crystal's structure and ground state.", "At its size, the gap in r²SCAN+rVV10 is typically 20 to 40% too narrow, by our tests, and can be under half the real one."]}, "run_times": {"this_property": ["Our DFT code, r²SCAN single point, 2 runs (10 atoms): 8 s (36 k-points) and 21 s (180 k-points) on 4 vCPUs (AMD EPYC).", "Our DFT code, r²SCAN single point with band energies, 3 runs (10 atoms): from 12 s (80 k-points, bands at 4 k-points) to 25 s (36 k-points, bands at 68 k-points) on 4 vCPUs (AMD EPYC), summing to 50 s.", "Our DFT code, HSE06 single point (10 atoms, 4×4×4 k-mesh): 78 s on 16 vCPUs (AMD EPYC).", "Our DFT code, r²SCAN DFPT Γ-point phonons, permittivity and Born charges with their ground state (10 atoms, 4×4×4 k-mesh, further k-points of its own for the field's response): 65 s on 16 vCPUs (AMD EPYC).", "pydefect, finite-size charge corrections, 7 runs: 2 to 3 s each on 4 vCPUs, summing to 17 s.", "Its runs, timed or not, include those on the perfect crystal, and the semilocal search for the defect's structures."]}}